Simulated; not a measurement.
{"formula": "BaO", "space_group": "P6_3/mmc", "property": "point defect", "of": {"defect": "F on O's site"}, "method": {"name": "DD-RSH-CAM supercell at one k-point, with the atoms held where r²SCAN left them after a search in PBEsol, and corrected for its size", "program": "VASP 6.6.1, with our DFT code for the band gap and the permittivities, and pydefect 0.10.1 for the correction", "known_error": "Seventeen donors' levels were 0.19 eV from measured ones on average, but the six deeper than 0.1 eV were 0.4 off and the worst 1.7."}, "notes": ["Charges from +1 to −1 were calculated, in a supercell of 48 atoms whose images lie 10.1 Å apart. There, at one mean-value k-point, away from Γ, VASP relaxed eight defect structures with PBEsol, and then, with r²SCAN, the best at each charge that the defect held. A relaxation stops, often at its first step in the second functional, once it is predicted to gain under 4 meV more in the first or 8 meV in the second, and that gain is counted. One that runs out of steps may have up to 50 meV left. The size correction (after Kumagai and Oba) uses a static permittivity of 16 to 38 by axis.", "A DX centre isn't ruled out, since the search has missed that deep state of charge −1 in other such donors. Only the nearest neighbours are listed, so longer bonds may be left out.", "The remaining notes are on the crystal's structure and ground state.", "A real form can lie above another if it is made at high pressure or temperature. DFT can also misrank two forms, as r²SCAN puts rutile above anatase, and hcp Co above bcc.", "The gap in r²SCAN is typically 20 to 30% too narrow, by our tests."], "caution": "Some of these results are doubtful; see the notes after them.", "structure": {"cell": {"a": 3.787, "c": 6.616}, "sites": [["Ba", "2c", "1/3", "2/3", 0.25], ["O", "2a", 0, 0, 0]], "relaxed_in": "r²SCAN", "starting_structure": "a calculated one from the Materials Project"}, "values": {"host_band_gap_eV": 4.94, "stable_charges": [1, 0], "further_charges_may_be_stable": true, "transition_levels": [{"charges": "+1/0", "above_valence_band_eV": 4.93, "below_conduction_band_eV": 0.02, "kind": "shallow donor"}]}, "ground_state": {"method": "r²SCAN", "program": "our DFT code", "energy_above_hull_meV_per_atom": 15, "magnetic_order": "none"}, "notes_on_the_results": {"notes": ["VASP then ran DD-RSH-CAM on two of the defect's structures and on the perfect cell, with the atoms held. Those are the states that were stable in r²SCAN or might become so, and the hybrid hasn't tested any other charge. The valence-band top is the perfect cell's highest level, moved by r²SCAN's step from its k-point to the true top, and the gap of 4.9 eV is DD-RSH-CAM's by our DFT code. DD-RSH-CAM's share of exact exchange falls from 100% at short range to 24% at long range, which is the inverse of the crystal's electronic permittivity, and is half way between at 0.4 Å.", "As the Fermi level rises through the gap, the defect's charge goes from +1 to 0. (+1/0) is shallow: no deeper state of its electron was found, and a hydrogen-like model with a calculated band mass of 0.53 free-electron masses binds it by roughly 0.016 eV. No negative state was found to be stable in the gap.", "Counting from the valence-band top, the study from r²SCAN's energies, in HSE06's gap of 3.8 eV, has (+1/0) shallow, about 0.016 eV from the conduction-band bottom by a hydrogen-like model.", "At a charge of +1, it has 6 Ba at 2.83 Å and 2 O at 3.22 Å, where O had 6 Ba at 2.74 Å and 2 O at 3.31 Å.", "In DD-RSH-CAM some of the charge is in a band at a charge of 0, so that state is left out.", "These further numbers aren't settled. A state at a charge of 0 isn't counted, since some of the charge is in a band. If it is counted, then by DD-RSH-CAM's own states, at +1 and 0, (+1/0) lies 0.24 eV below the conduction-band bottom. The energy of so spread an electron depends on the cell. At its one k-point, the perfect crystal's lowest empty level lies 0.30 eV above the conduction-band bottom, and the electron gains up to 0.43 eV by exchange with itself.", "A shallow level's depth isn't the hybrid's own, since the model takes its mass and permittivity from the study in r²SCAN. In our tests on nine oxides of Zn, Cd or main-group metals, DD-RSH-CAM's gap was always wider than the measured one, by 0.7 eV on average. So this gap may be too wide, and levels may lie nearer one edge or both than is given.", "The remaining notes are on the crystal's structure and ground state.", "The crystal lies 15 meV per atom above another structure of this formula, a measured one (COD 9008599) in space group Fm-3m."]}, "run_times": {"this_property": ["Our DFT code, r²SCAN DFPT permittivity and Born charges with their ground state (4 atoms, 196 k-points, 196-point k-mesh for the density and further k-points of its own for the field's response): 11 s on 4 vCPUs (AMD EPYC).", "Our DFT code, RPA@r²SCAN dielectric matrix at one q-point with its ground state (4 atoms, 2×2×2 k-mesh, 738 empty bands, 150 eV screening cutoff): 7 s on 4 vCPUs (AMD EPYC).", "Our DFT code, DD-RSH-CAM single point (4 atoms, 144 k-points): 13 s on 16 vCPUs (AMD EPYC).", "Our DFT code, DD-RSH-CAM's screened stand-in single point with band energies (4 atoms, 144 k-points, bands at 1 k-point): 15 s on 16 vCPUs (AMD EPYC).", "Our DFT code, r²SCAN single point (4 atoms, 144 k-points): 4 s on 4 vCPUs (Intel Xeon).", "Our DFT code, HSE06 single point with band energies (4 atoms, 144 k-points, bands at 1 k-point): 7 s on 16 vCPUs (AMD EPYC).", "Our DFT code, r²SCAN single point with band energies (4 atoms, 320 k-points, bands at 4 k-points): 7 s on 4 vCPUs (Intel Xeon Platinum 8259CL).", "Our DFT code, r²SCAN DFPT Γ-point phonons, permittivity and Born charges with their ground state (4 atoms, 196 k-points, 196-point k-mesh for the density and further k-points of its own for the field's response): 15 s on 4 vCPUs (Intel Xeon 6975P-C).", "pydefect, finite-size charge corrections, 8 runs: 2 to 3 s each on 4 vCPUs (AMD EPYC), summing to 18 s.", "Its runs, timed or not, include those on the perfect crystal, and the semilocal search for the defect's structures."]}}